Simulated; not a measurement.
{"series": "Capture at the (-1/-2) level of Na_Zn in wurtzite ZnO, alone and with a neighbouring defect", "what_changes": "the neighbour", "about": "These values are gathered from the members' own records, and the series may have further members that aren't given here. A pair of members is compared in the methods that have both. The methods disagree on it if two put it in opposite orders, each by more than any stated margin, and it's otherwise too close to tell if one is within that margin. Signs are counted likewise. A percentage is null where the mean size is within the margin. Agreement between methods doesn't show that they're right.", "quantities": [{"quantity": "the level above the valence band, in eV", "methods_and_checks": ["DFT, in supercells of 120 to 224 sites, with the screened hybrid HSE06, r²SCAN with 1/ε∞ of exact exchange (DD-r²SCAN), the middle-range hybrid HISS and plain r²SCAN. Each has its own band edges and its own curves, along the line between the two charges' minima. A small v is a vacancy. HSE06's levels passed their lab check, missing 55 measured ones, mostly in Si, Ge and GaN, by 0.13 eV on average (10% of the gap), while HISS's and r²SCAN's failed it. HSE06's differences within a host missed by 0.14 eV, nearly their own mean size, its only three in oxides were about 0.4 eV too shallow, and no gate oxide or silicon nitride was checked."], "members": [{"member": "Li_Zn–Na_Zn", "note": "Its own record has further notes.", "HSE06": 1.08, "DD-r²SCAN": 1.61, "HISS": 1.64, "r²SCAN": 0.48}, {"member": "Na_Zn–Na_Zn", "note": "Its own record has further notes.", "HSE06": 1.05, "DD-r²SCAN": 1.58, "HISS": 1.61, "r²SCAN": 0.48}, {"member": "Ag_Zn–Na_Zn", "note": "Its own record has further notes.", "HSE06": 1.84, "r²SCAN": 1.13}], "agreement": {"margin": 0.03, "all methods": {"on_each_member's_sign": {"agree": 3, "disagree": 0}, "on_each_pair's_order": {"agree": 2, "disagree": 0, "too_close_to_tell": 1}}, "r²SCAN against HSE06": {"on_each_member's_sign": {"agree": 3, "disagree": 0}, "on_each_pair's_order": {"agree": 2, "disagree": 0, "too_close_to_tell": 1}, "mean_difference": -0.627, "mean_absolute_difference_as_percent_of_the_mean_size": 47.4, "mean_absolute_difference_in_changes_between_members_as_percent_of_their_mean_size": 17.7}, "DD-r²SCAN against HSE06": {"on_each_member's_sign": {"agree": 2, "disagree": 0}, "on_each_pair's_order": {"agree": 0, "disagree": 0, "too_close_to_tell": 1}, "mean_difference": 0.53, "mean_absolute_difference_as_percent_of_the_mean_size": 49.8, "mean_absolute_difference_in_changes_between_members_as_percent_of_their_mean_size": 0.0}, "HISS against HSE06": {"on_each_member's_sign": {"agree": 2, "disagree": 0}, "on_each_pair's_order": {"agree": 0, "disagree": 0, "too_close_to_tell": 1}, "mean_difference": 0.56, "mean_absolute_difference_as_percent_of_the_mean_size": 52.6, "mean_absolute_difference_in_changes_between_members_as_percent_of_their_mean_size": 0.0}}}, {"quantity": "the mean of the two charges' relaxation energies, in eV", "methods_and_checks": ["DFT, in supercells of 120 to 224 sites, with the screened hybrid HSE06, r²SCAN with 1/ε∞ of exact exchange (DD-r²SCAN), the middle-range hybrid HISS and plain r²SCAN. Each has its own band edges and its own curves, along the line between the two charges' minima. A small v is a vacancy. These missed their lab check: 20 in HSE06, mostly in GaN, were too large by 0.17 eV on average (53% of their mean), as an offset and not a factor, though changes within a host were good to 28%."], "members": [{"member": "Li_Zn–Na_Zn", "note": "Its own record has further notes. HSE06's rests on an extended curve.", "HSE06": 0.79, "DD-r²SCAN": 0.91, "HISS": 1.03, "r²SCAN": 0.23}, {"member": "Na_Zn–Na_Zn", "note": "Its own record has further notes. HSE06's rests on an extended curve.", "HSE06": 0.76, "DD-r²SCAN": 0.88, "HISS": 0.97, "r²SCAN": 0.23}, {"member": "Ag_Zn–Na_Zn", "note": "Its own record has further notes.", "HSE06": 0.83, "r²SCAN": 0.61}], "agreement": {"margin": 0.03, "all methods": {"on_each_member's_sign": {"agree": 3, "disagree": 0}, "on_each_pair's_order": {"agree": 2, "disagree": 0, "too_close_to_tell": 1}}, "r²SCAN against HSE06": {"on_each_member's_sign": {"agree": 3, "disagree": 0}, "on_each_pair's_order": {"agree": 2, "disagree": 0, "too_close_to_tell": 1}, "mean_difference": -0.437, "mean_absolute_difference_as_percent_of_the_mean_size": 55.0, "mean_absolute_difference_in_changes_between_members_as_percent_of_their_mean_size": 485.7}, "DD-r²SCAN against HSE06": {"on_each_member's_sign": {"agree": 2, "disagree": 0}, "on_each_pair's_order": {"agree": 0, "disagree": 0, "too_close_to_tell": 1}, "mean_absolute_difference_as_percent_of_the_mean_size": 15.5, "mean_absolute_difference_in_changes_between_members_as_percent_of_their_mean_size": 0.0}, "HISS against HSE06": {"on_each_member's_sign": {"agree": 2, "disagree": 0}, "on_each_pair's_order": {"agree": 0, "disagree": 0, "too_close_to_tell": 1}, "mean_difference": 0.225, "mean_absolute_difference_as_percent_of_the_mean_size": 29.0, "mean_absolute_difference_in_changes_between_members_as_percent_of_their_mean_size": 100.0}}}, {"quantity": "the classical barrier to capturing an electron, in eV, where the level is in the gap and the curves give one under 2.5", "methods_and_checks": ["DFT, in supercells of 120 to 224 sites, with the screened hybrid HSE06, r²SCAN with 1/ε∞ of exact exchange (DD-r²SCAN), the middle-range hybrid HISS and plain r²SCAN. Each has its own band edges and its own curves, along the line between the two charges' minima. A small v is a vacancy. These missed their lab check: half of 16 in HSE06 were 0.12 to 2.3 eV where the measured activation energy is under 0.09, so a high one doesn't show that the real capture is slow."], "members": [{"member": "Li_Zn–Na_Zn", "note": "Its own record has further notes.", "HSE06": 0.07}, {"member": "Na_Zn–Na_Zn", "note": "Its own record has further notes.", "HSE06": 0.09, "HISS": 0.14, "r²SCAN": 0.26}, {"member": "Ag_Zn–Na_Zn", "note": "Its own record has further notes.", "HSE06": 0.01}]}, {"quantity": "the classical barrier to capturing a hole, in eV, where the level is in the gap and the curves give one under 2.5", "methods_and_checks": ["DFT, in supercells of 120 to 224 sites, with the screened hybrid HSE06, r²SCAN with 1/ε∞ of exact exchange (DD-r²SCAN), the middle-range hybrid HISS and plain r²SCAN. Each has its own band edges and its own curves, along the line between the two charges' minima. A small v is a vacancy. These missed their lab check: half of 16 in HSE06 were 0.12 to 2.3 eV where the measured activation energy is under 0.09, so a high one doesn't show that the real capture is slow."], "members": [{"member": "Li_Zn–Na_Zn", "note": "Its own record has further notes. HSE06's, DD-r²SCAN's, HISS's and r²SCAN's rest on an extended curve.", "HSE06": 0.08, "r²SCAN": 0.07}, {"member": "Na_Zn–Na_Zn", "note": "Its own record has further notes. HSE06's, DD-r²SCAN's, HISS's and r²SCAN's rest on an extended curve.", "HSE06": 0.08, "r²SCAN": 0.07}, {"member": "Ag_Zn–Na_Zn", "note": "Its own record has further notes. HSE06's and r²SCAN's rest on an extended curve."}]}]}